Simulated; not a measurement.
{"film": "amorphous In–Ga–Zn oxide (In:Ga:Zn = 10:1:1)", "defect": "one added H", "method": "Plane-wave PAW DFT in VASP 6.6.1, with the potentials In_d, Ga_d_GW, Zn, O and H, at 450 eV, in a periodic amorphous cell of about 72 metal atoms, made self-consistent at the one k-point (¼, ¼, ¼). Each run begins with a rough one in PBEsol, which in a charged cell gives a BRMIX warning, as it starts from neutral atoms. Every run is a single point at a structure that r²SCAN relaxed in our DFT code, in a cell that a learned potential had quenched. A defect's structure is a minimum from a search about one site. It needn't be the lowest there, nor its charge the stable one. The cell has one defect for about 100 O, and a uniform background cancels any charge. Its O are matched to the perfect film's by the least movement, which also names any vacant site, and a distance from the defect is from the nearest of that site and its H. r²SCAN and LAK are meta-GGAs, and HSE06 is a screened hybrid. A quadrupole coupling, as NMR sees it, is C_Q = eQV_zz/h, where V_zz is the largest principal value in size of the electric field gradient at the nucleus, with the atoms at rest and no spin. η is that tensor's asymmetry, from 0 to 1, and near 1 the sign of C_Q means little. Q is 2.85783 for ²H, −25.58 for ¹⁷O, 772 for ¹¹⁵In, 107 for ⁷¹Ga and 122 for ⁶⁷Zn, in mb (Pyykkö, Mol. Phys. 116, 1328, 2018), the last good to 8%. The cores are frozen, so their polarisation is left out. The atoms described are any H, any hydroxyl's O, the nearest metal to any H on metal and, where electrons are trapped, the nearby metal or pair of metals whose spheres gain most s electrons in r²SCAN. Beside an H, those must also match the metals that hold the electrons in our DFT code. If that leaves no O or no metal, the most changed one is added, which is that within 4 Å whose 1s level the defect moves most, up or down. In, Ga and Zn count as bonded to O within 2.65, 2.35 and 2.5 Å, and to H within 2.45, 2.2 and 2.25, and H to O within 1.3.", "film's_making": "The film is modelled by 7 cubic, periodic and stoichiometric cells of 177 atoms, with no surface and no hydrogen of their own. A learned potential cooled each from a melt, at 30 K/ps from 1,900 to 700 K, at no pressure. Most compositions were cooled more slowly, but those like this one then tend to crystallise. 1 more of this film's cells was dropped for beginning to crystallise. r²SCAN relaxed the cells to zero pressure, though a cube keeps a shear stress of about 1 GPa, and aged them: it put a vacancy (neutral, and +2) or a proton at each O, or a hydride beside each metal atom, relaxed, undid that and relaxed again, and kept any form that was over 0.04 eV lower with no O–O or metal–metal bond. A wider search can still find lower ones. A sputtered or ALD film isn't made so, and its structure may differ.", "known_errors": "Against PySCF's r²SCAN with all electrons in 11 small molecules, the gradients at In, Ga and Zn were on average 10 to 12% too small with the usual potentials, and 2 to 4% with semicore ones, which free the next s and p shells. With either they were about 4% too small at O, and 3% too large at H. In four cells of amorphous InGaZnO₄, semicore potentials raised In's by 10%, Ga's by 9% and Zn's by 4%. No value here is corrected for that. In five defects' cells with the usual potentials, a cutoff of 600 eV or four k-points moved an element's in r²SCAN by under 1% on average. No larger cell was tried, and no second code has repeated a film.", "lab_check": "Against seven measured couplings of Zn, Ga and O in crystalline oxides and hydroxides, r²SCAN's median miss was 20%, which misses our bar of 15%, LAK's 20% and HSE06's 18%. r²SCAN's were 20 to 26% too small at three Ga, 43% at the one Zn, and up to 17% too large at three O. With semicore potentials, which we tried afterwards, its median miss was 18%. We found none at In or H, or in a film.", "series": "Quadrupole couplings: added H atoms in amorphous In–Ga–Zn oxide (In:Ga:Zn = 10:1:1)", "cell": {"name": "cell 7, site 128", "atoms_with_no_defect": "In60 Ga6 Zn6 O105", "side_Å": 13.43, "film's_density_g/cm³": 6.57}, "charge": "−1", "hydrogen_is": "H on metal", "atoms_within_4_Å_of_the_defect_or_described_below,_by_their_numbers_in_this_cell,_xyz_in_Å": "H 177: 0.00 0.00 0.00; Ga 65: -1.04 0.84 -0.93; O 162: 1.86 -0.81 1.56; O 128: -2.58 -0.17 -0.37; O 88: -0.66 2.55 -0.09; O 75: -0.21 0.31 -2.67; O 130: 2.09 1.57 -1.00; In 33: 0.50 0.38 2.82; In 38: 3.12 0.11 0.16; Zn 68: 1.75 0.26 -2.66; O 72: -1.09 -2.62 -1.63; O 134: -1.37 1.35 2.65; In 12: 1.33 2.99 0.47; In 19: 0.87 -2.67 1.78; O 79: 1.89 1.83 2.12; In 10: -3.16 0.43 1.56; O 140: -2.07 1.99 -2.18; O 149: -0.25 -1.62 3.34; In 18: -3.00 -2.17 -0.97; In 46: -0.46 -1.80 -3.39; O 115: 1.87 -3.46 0.05", "about_this_form": ["This form is a minimum in r²SCAN, but not in HSE06. Relaxing it in HSE06 in our DFT code led to another structure, with a move of 0.6 Å. All values here, HSE06's included, are at r²SCAN's structure.", "This form came from a search for H on metal, which usually isn't the lowest at this charge: in r²SCAN a hydroxyl beside a metal–metal bond is often lower."], "nuclei": [{"nucleus": "²H of atom 177", "is": "an H on metal", "neighbours_(and_how_many_O_each_metal_has)": "Ga at 1.63 Å (4 O); nearest O at 2.56 and 2.61 Å", "C_Q_MHz": {"r²SCAN": 0.059, "LAK": 0.061, "HSE06": 0.06}, "η": {"r²SCAN": 0.04, "LAK": 0.04, "HSE06": 0.04}}, {"nucleus": "¹⁷O of atom 128", "is": "the most changed O within 4 Å", "neighbours_(and_how_many_O_each_metal_has)": "Ga at 1.92 Å (4 O), In at 2.10 Å (6 O), In at 2.13 Å (5 O)", "from_the_defect_Å": 2.61, "in_the_perfect_film": "Ga at 1.84 Å (4 O), In at 2.13 Å (6 O), In at 2.17 Å (5 O)", "moved_from_there_Å": 0.33, "in_the_perfect_film_in_r²SCAN": {"C_Q_MHz": 5.38, "η": 0.4}, "C_Q_MHz": {"r²SCAN": 5.59, "LAK": 5.15, "HSE06": 5.9}, "η": {"r²SCAN": 0.1, "LAK": 0.09, "HSE06": 0.12}}, {"nucleus": "⁷¹Ga of atom 65", "is": "the nearest metal to an H on metal", "neighbours": "O at 1.92, 1.95, 1.99 and 2.00 Å; H at 1.63 Å; nearest metal In at 3.23 Å", "from_the_defect_Å": 1.63, "in_the_perfect_film": "O at 1.82, 1.84, 1.87 and 1.91 Å; nearest metal In at 3.11 Å", "moved_from_there_Å": 0.24, "in_the_perfect_film_in_r²SCAN": {"C_Q_MHz": 17.9, "η": 0.08}, "C_Q_MHz": {"r²SCAN": -20.7, "LAK": -20.9, "HSE06": -21.4}, "η": {"r²SCAN": 0.46, "LAK": 0.45, "HSE06": 0.46}}], "other_atoms_within_4_Å": {"columns": "the atom (and its neighbours), its distance from the defect in Å, C_Q in MHz in the perfect film in r²SCAN, the same here in r²SCAN, LAK and HSE06, and η here in r²SCAN", "rows": ["O 162 (In4) 2.56 -2.74 -2.84 -2.69 -3.01 0.43", "O 88 (In2Ga) 2.64 -5.11 3.15 2.88 3.37 0.84", "O 75 (In2GaZn) 2.70 -2.46 -1.75 -1.70 -1.78 0.45", "O 130 (In3Zn) 2.80 3.22 2.78 2.66 2.88 0.48", "In 33 (5 O) 2.89 269 289 287 303 0.19", "In 38 (5 O) 3.12 82 -84 -83 -87 0.97", "Zn 68 (4 O) 3.20 26.2 25.4 26.0 25.6 0.73", "O 72 (In3) 3.27 5.51 5.74 5.23 6.07 0.13", "O 134 (In4) 3.28 -2.95 -2.73 -2.55 -2.87 0.71", "In 12 (6 O) 3.30 -234 -218 -216 -229 0.12", "In 19 (5 O) 3.32 280 303 298 321 0.68", "O 79 (In3) 3.38 2.77 3.12 2.91 3.26 0.38", "In 10 (6 O) 3.55 -167 -181 -181 -191 0.25", "O 140 (In2GaZn) 3.61 -1.18 1.40 1.27 1.48 0.75", "O 149 (In4) 3.72 2.45 2.51 2.38 2.59 0.68", "In 18 (5 O) 3.83 133 -91 -91 -95 0.92", "In 46 (5 O) 3.87 239 185 184 194 0.76", "O 115 (In3Zn) 3.93 2.10 2.27 2.17 2.30 0.24"]}, "run_times": ["r²SCAN ground state, with core levels and field gradients, in VASP, 2 runs (177 to 178 atoms): 432 to 959 s each on 16 vCPUs (AMD EPYC).", "LAK ground state, with core levels and field gradients, in VASP (178 atoms): 631 s on 16 vCPUs (Intel Xeon).", "HSE06 ground state, with core levels and field gradients, in VASP (178 atoms): 2,426 s on 16 vCPUs (Intel Xeon)."]}